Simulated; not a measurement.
{"formula": "CeAuAl3", "space_group": "I4mm", "property": "electric field gradients and quadrupole couplings", "method": {"name": "r²SCAN", "program": "dft", "known_error": "These runs use the DFT code's usual PAW data, as the ground state did."}, "notes": ["The gradients are for atoms at rest. Vzz is the tensor's principal value of largest size. A coupling is the size of eQVzz/h, for the isotope's tabulated quadrupole moment Q (Stone, IAEA, INDC(NDS)-0833, 2021). A site's number counts its element's sites in the structure's order.", "Spin–orbit coupling is left out, which can move the gradients at and beside Ce and Au. In our tests it moved some heavy elements' by next to nothing, and Bi's in Bi₂Se₃ by over half.", "The gradients are those of the magnetic state, whose order, uneven filling of the orbitals or slight distortion can give a site a gradient or an asymmetry that the structure's symmetry forbids. Where it makes a site's atoms differ, the largest is given. An NQR line leaves out the hyperfine field of that order, which would split it.", "The remaining notes are on the crystal's structure and ground state.", "r²SCAN leaves the 4f electron of trivalent Ce at the Fermi level, which can make an insulator a metal. A partly filled 4f shell has several states in r²SCAN, and a calculation can end in one that is up to 0.1 eV per atom above the lowest.", "r²SCAN can give a metal moments that are too large, or that the real one lacks, and can choose the wrong order."], "caution": "Some of these results are doubtful; see the notes after them.", "values": {"sites": {"Ce": {"Vzz_1e21_V_per_m2": null}, "Au": {"Vzz_1e21_V_per_m2": -1.18, "asymmetry": 0.13, "Vzz_axis": "along c (towards a neighbouring Al)", "isotope": "197Au", "quadrupole_coupling_size_MHz": 15.5, "highest_NQR_line_MHz": 7.79}, "Al1": {"Vzz_1e21_V_per_m2": -0.68, "asymmetry": 0.01, "isotope": "27Al", "quadrupole_coupling_size_MHz": 2.42, "highest_NQR_line_MHz": 0.725}, "Al2": {"Vzz_1e21_V_per_m2": 2.07, "asymmetry": 0.63, "isotope": "27Al", "quadrupole_coupling_size_MHz": 7.35, "highest_NQR_line_MHz": 2.07}}}, "structure": {"cell": {"a": 4.314, "c": 10.947}, "sites": [["Ce", "2a", 0, 0, 0], ["Au", "2a", 0, 0, 0.3615], ["Al", "2a", 0, 0, 0.5886], ["Al", "4b", 0, 0.5, 0.2373]], "relaxed_in": "r²SCAN", "starting_structure": "a calculated one from the Materials Project"}, "ground_state": {"method": "r²SCAN", "program": "dft", "energy_above_hull_meV_per_atom": 0, "magnetic_order": "antiferromagnetic", "kind_of_order_is_decided_in_this_method": false}, "notes_on_the_results": {"notes": ["In 10²¹ V/m², Vzz comes out as +7.29 (asymmetry 0.01) at Ce. That isn't given as a value, since the f shell may be partly filled, and this calculation can't be relied on for which of its orbitals are filled.", "At Au, a coarser mesh of k-points changes the gradient by 13%.", "By Löwdin's projections in the DFT code, Au's d orbitals hold 9.52 electrons, and dxy + dx²−y² − (dxz + dyz)/2 − dz² is +0.01, with z along the axis of Vzz. These counts move charge from anions to cations, so they compare only between sites with like neighbours, and to about 0.03 electron. A positive imbalance makes Vzz more positive, but uneven p orbitals, which aren't counted, often outweigh it.", "The gradient at Au is less sure than the known error says. Those of linear gold(I) were 11 to 38% too small, and those of square-planar gold(III) up to 1.9 mm/s off, most of all where the measured one is near zero.", "At Al1 and Al2, a coarser mesh of k-points may change the gradient by up to a quarter, or by 0.04 × 10²¹ V/m² where it is small.", "The remaining notes are on the crystal's structure and ground state.", "The magnetic order is undecided, since the lowest states are too close to rank with confidence."]}, "run_times": {"this_property": ["r²SCAN single point with electric field gradients (10 atoms, 2,000 k-points, spin-polarised): 49 s on 16 vCPUs (AMD EPYC).", "r²SCAN single point with electric field gradients on a coarser k-mesh as a check (10 atoms, 972 k-points, spin-polarised): 2.9 min on 4 vCPUs (Intel Xeon).", "r²SCAN single point (10 atoms, 448 k-points, spin-polarised): 1.7 min on 16 vCPUs (AMD EPYC).", "Together these used 51 vCPU-minutes."]}}